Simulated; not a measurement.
{"formula": "Gd3SiSe2", "space_group": "Immm", "property": "band gap", "method": {"name": "HSE06, without phonons or spin–orbit coupling", "program": "dft", "known_error": "In our tests HSE06 left no gap in two magnets that are measured to have one of about 1 eV or more."}, "notes": ["The calculation keeps the crystal's symmetry, so it could miss a gap that needs orbitals or charges to order, or atoms to pair."], "caution": "The crystal's structure or ground state is in some doubt; see the notes after the results.", "values": {"band_gap_eV": 0.0}, "structure": {"cell": {"a": 4.126, "b": 5.817, "c": 12.45}, "sites": [["Gd", "2a", 0, 0, 0], ["Gd", "4i", 0, 0, 0.3412], ["Si", "2d", 0.5, 0, 0.5], ["Se", "4j", 0.5, 0, 0.1687]], "relaxed_in": "r²SCAN+rVV10", "starting_structure": "a calculated one, made by putting other elements into a structure from the Materials Project or the Crystallography Open Database and relaxing it with the learned potential PET-OMat"}, "ground_state": {"method": "r²SCAN+rVV10", "program": "dft", "energy_above_hull_meV_per_atom": 0, "band_gap_eV": 0.0, "magnetic_order": "antiferromagnetic"}, "notes_on_the_results": {"notes": ["The remaining notes are on the crystal's structure and ground state.", "r²SCAN+rVV10 can choose the wrong magnetic order in a metal."]}, "run_times": {"this_property": ["HSE06 single point with band energies (12 atoms, 54 k-points, bands at 9 k-points, spin-polarised): 40 s on 16 vCPUs (AMD EPYC).", "HSE06 single point with band energies (12 atoms, 54 k-points, bands at 9 k-points, spin-polarised): 98 s on 32 vCPUs (Intel Xeon).", "PBEsol+U single point, 2 runs (12 atoms, 15 k-points, spin-polarised): 17 s each on 4 vCPUs (Intel Xeon).", "PBEsol+U search for the lowest filling of the orbitals (12 atoms, 15 k-points, spin-polarised, light settings): 99 s on 4 vCPUs (Intel Xeon).", "Together these used 72 vCPU-minutes."]}}